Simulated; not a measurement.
{"formula": "K2AgU2Se6", "space_group": "C2/m", "property": "magnetic ground state among collinear orders", "method": {"name": "r²SCAN+rVV10", "program": "dft", "known_error": "On compounds of Ce, Yb and the actinides in our tests, it told rightly whether a magnet has a net moment or is an antiferromagnet in 29 of 41, and gave moments to 30 of 43 that have no magnetic order. Its competing phases and elements may have used any of our builds. Put on one zero, their energies agreed within 0.13 meV per atom in nine of ten, but about one magnetic run in fifty ended in another state."}, "notes": ["The moments are spins alone, and a site's is that within a sphere whose radius is about 0.4 of its atom's shortest bond.", "A label such as Se1 counts that element's sites, in the structure's order.", "The values with spin–orbit coupling rest on a further run, with no atom moved and the spins started along c. All the others leave it out. A small change in an actinide's spin doesn't show that the coupling matters little.", "A partly filled 5f shell has several states in r²SCAN, and a calculation can end in one that is up to 0.1 eV per atom above the lowest, with another gap and another ranking of the magnetic orders.", "The moments on uranium are the spins alone, without the orbital moment, which opposes the spin and is usually as large or larger. The real moments on uranium, and their order, may be quite different, or they may vanish.", "r²SCAN puts the filled 5f levels of uranium too high and the empty ones too low, so the real gap may be much wider than r²SCAN's.", "The ground state's two gaps alone don't show whether spin–orbit coupling has inverted the bands.", "With spin–orbit coupling a gap in r²SCAN+rVV10 is usually too narrow, unless the bands are inverted, so it needn't be nearer the real one than the gap without."], "caution": "Some of these results are doubtful; see the notes after them.", "structure": {"cell": {"a": 7.062, "b": 12.396, "c": 7.958, "beta": 105.92}, "sites": [["K", "4g", 0, 0.1569, 0], ["Ag", "2c", 0, 0, 0.5], ["U", "4h", 0, 0.335, 0.5], ["Se", "4i", 0.286, 0, 0.2961], ["Se", "8j", 0.24, 0.1759, 0.7054]], "relaxed_in": "r²SCAN+rVV10", "starting_structure": "a calculated one from the Alexandria database"}, "values": {"magnetic_order": "ferromagnetic", "kind_of_order_is_decided_in_this_method": false, "net_moment_μB_per_formula_unit": 3.0, "magnetisation_T": 0.1, "site_moments_μB": {"U": 1.68, "Se1": -0.09, "Se2": -0.09}, "with_spin_orbit": {"sizes_of_spin_moments_μB": {"U": 1.54}, "net_spin_moment_μB_per_formula_unit": 2.83}, "without_it_on_the_same_k_points": {"sizes_of_spin_moments_μB": {"U": 1.68}, "net_spin_moment_μB_per_formula_unit": 3.0}}, "ground_state": {"method": "r²SCAN+rVV10", "program": "dft", "energy_above_hull_meV_per_atom": 50}, "notes_on_the_results": {"notes": ["By their coarse meshes of k-points, the list's energies can be several meV off.", "The magnetic order is undecided, since an order that lay near or below parallel spins in rougher runs has no final run on this structure. The values are for the lowest that has one.", "This is the lowest state found from 13 collinear starts. The list's distances and energies, per U, are from rougher runs with fewer k-points, on the structure to which parallel spins first relaxed. With the two compared states relaxed and with the full k-points, the best other state lies 1.1 meV per U higher. The list leaves out further states, from +130 up.", "Parallel spins gain 9.4 meV per U by a distortion that changes the crystal's symmetry, to which an opposed order led. Much of that gain may come from another filling of the f orbitals, and not from the atoms' moves.", "Another order, which lay 4.0 meV per U below parallel spins in the rougher runs, has no final run on this state's structure. So their lead may be smaller."]}}